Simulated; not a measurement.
{"material": "amorphous Ge₃₉As₂₄Se₃₇", "family": "selector and phase-change alloys", "design": {"base": "Ge", "second": "Se", "second_percent": 37, "third": "As", "third_percent": 24, "fourth": null, "fourth_percent": 0}, "nominal_atomic_percent": {"As": 24.0, "Ge": 39.0, "Se": 37.0}, "method": "One cell of this glass, which learned potentials quenched from the melt and DFT then relaxed. One cell's values scatter about the glass's. The melts were cooled under a load, which was chosen to bring six trial glasses near their measured densities. So fast a quench leaves more disorder than a real glass has, and the composition may really crystallise or unmix. VASP then calculated the cells in r²SCAN+rVV10 at one k-point, without spin. A cell counts as relaxed if no force is over 0.15 eV/Å. A learned potential proposes how the ions follow a strain or a field, and directions in which it slides are pinned. That can leave one cell's modulus a fifth too high. The moduli are Voigt's averages, an upper bound. Neighbours are counted within 0.4 Å of the sum of their covalent radii but not across four-membered rings, and their means are over the atoms. The mean bond length averages each kind of bond's median. The formation energy is from the elements' crystals and molecules, whose runs had their own cutoff and k-meshes, with no correction. The electrons' responses are plain r²SCAN's. The spectrum is of independent electrons on a finer mesh, with the empty bands raised by HSE06's shift. Tauc's line is fitted where α is 100,000 to 400,000 per cm. The index is at 1550 nm, from that spectrum alone. The index leaves out the defects' absorption, below the Tauc gap or under 0.25 eV in r²SCAN. A nearly gapless cell's index can be a fifth from the others'.", "check_against_measurements": {"summary": "Against measurements on chalcogenide films and glasses, this method's mean error, and its root-mean-square error in a change, were: density 3% low and 4% (32 cases, and 1 with no value); Young's modulus 14% low and 20% (32 cases); index 7% high and 11% (18 cases); dielectric constant κ 4% high and 24% (8 cases, and 2 with no value); Tauc gap 22% low and 29% (27 cases). Over amorphous materials of all sorts, they were 1% high and 2% for 50 bond lengths, and 1% high and 13% for 53 coordination numbers. Between like materials the Tauc gap did no better than predicting no change. There were too few cases to judge dielectric constant κ. No formation energy or thermal conductivity was compared.", "properties": {"density": {"bar": "met", "least_change_taken_as_resolved": "10%"}, "Young's modulus": {"bar": "missed, with an error in a change of 20%, against a bar of 13% and 44% for predicting no change", "least_change_taken_as_resolved": "22%"}, "refractive index": {"bar": "missed, with an error in a change of 11%, against a bar of 3.5% and 22% for predicting no change", "least_change_taken_as_resolved": "13%"}, "mean bond length": {"bar": "missed, with an error in a change of 2.7% among films, against a bar of 2% and 22% for predicting no change", "least_change_taken_as_resolved": "4%"}, "mean coordination number": {"bar": "missed, with an error in a change of 13% (15% among films), against a bar of 10% and 69% for predicting no change", "least_change_taken_as_resolved": "17%"}}, "failed": {"Tauc gap, between like materials": "an error in a change of 29%, against a bar of 9% and 24% for predicting no change"}}, "atoms_in_the_cell": {"As": 24, "Ge": 39, "Se": 37}, "density_g_per_cm3": 4.712, "mean_coordination": 3.02, "mean_bond_length_angstrom": 2.461, "formation_energy_ev_per_atom": -0.053, "static_dielectric_constant": 18.423, "refractive_index": 3.871, "tauc_gap_ev": 0.678, "electronic_dielectric_constant": 12.107, "hse06_gap_between_levels_at_gamma_ev": 0.803, "failures": ["It gave no elastic constants. They came out unstable, which this method's noise can cause."], "structure_from_the_learned_potential": {"cubic_cell_side_angstrom": 13.849, "positions_angstrom": {"As": [[8.829, 3.53, 1.141], [10.888, 8.64, 2.153], [2.79, 10.961, 11.491], [7.599, 4.179, 3.165], [7.333, 7.587, 4.016], [3.661, 0.916, 10.924], [6.873, 13.676, 4.39], [7.391, 12.772, 0.678], [9.107, 5.878, 4.177], [10.739, 2.829, 2.579], [11.658, 5.099, 6.099], [10.243, 12.99, 4.887], [12.887, 3.747, 7.809], [7.734, 7.001, 0.491], [13.336, 7.81, 5.428], [2.294, 12.902, 9.951], [12.762, 5.308, 9.813], [6.306, 6.036, 2.265], [12.268, 11.687, 4.245], [10.853, 6.204, 2.461], [7.647, 0.757, 2.251], [8.183, 11.63, 4.579], [9.788, 5.648, 0.315], [5.766, 13.309, 10.622]], "Ge": [[4.668, 12.816, 3.469], [6.007, 6.783, 12.461], [8.919, 12.759, 7.918], [7.474, 10.977, 2.322], [8.346, 12.782, 10.383], [13.447, 2.094, 2.564], [3.783, 8.821, 6.531], [3.817, 3.575, 12.94], [13.496, 9.901, 10.691], [10.006, 0.486, 2.813], [0.267, 13.62, 11.144], [10.918, 3.029, 5.028], [1.951, 13.651, 0.431], [11.426, 12.408, 8.378], [0.787, 9.784, 6.095], [9.841, 5.022, 7.78], [9.136, 1.371, 8.187], [11.53, 9.293, 4.447], [5.918, 2.278, 7.673], [1.344, 11.403, 13.433], [1.63, 7.289, 4.239], [2.912, 1.987, 3.694], [3.126, 4.744, 9.409], [10.822, 3.002, 8.9], [4.005, 5.032, 1.173], [0.748, 7.845, 13.331], [3.947, 1.208, 5.929], [8.195, 10.537, 11.452], [1.877, 5.659, 2.356], [9.645, 12.578, 13.677], [3.032, 6.503, 6.148], [6.0, 4.742, 7.343], [2.761, 7.587, 11.8], [5.934, 12.04, 6.959], [8.444, 8.758, 2.156], [11.917, 8.646, 7.879], [3.75, 2.365, 8.926], [4.747, 12.033, 12.459], [5.679, 8.579, 10.624]], "Se": [[7.443, 2.318, 9.582], [10.836, 6.741, 9.272], [2.142, 9.712, 8.036], [6.083, 4.393, 12.365], [5.188, 11.45, 9.269], [0.721, 1.376, 12.925], [4.147, 7.499, 0.041], [12.565, 8.15, 12.135], [4.355, 13.642, 0.35], [13.277, 11.803, 6.467], [3.679, 12.548, 5.823], [12.607, 0.411, 9.421], [12.729, 1.434, 4.904], [1.137, 3.866, 3.806], [9.73, 0.205, 11.82], [13.057, 11.824, 12.393], [2.662, 9.548, 4.384], [2.084, 1.643, 7.421], [11.478, 3.694, 11.08], [5.205, 10.501, 2.741], [10.048, 9.024, 6.305], [8.792, 2.383, 5.997], [11.417, 13.185, 1.252], [8.092, 8.7, 10.029], [4.992, 6.164, 9.027], [9.913, 10.288, 13.09], [6.203, 10.125, 12.84], [7.864, 6.233, 7.232], [11.217, 10.39, 9.717], [4.572, 2.684, 2.214], [5.981, 9.566, 6.629], [1.574, 5.699, 7.831], [1.446, 0.101, 2.736], [0.097, 5.928, 0.8], [4.665, 5.034, 5.299], [2.201, 5.094, 11.596], [1.002, 9.673, 1.123]]}}, "structure_relaxed_by_dft": {"cubic_cell_side_angstrom": 13.858, "positions_angstrom": {"As": [[8.761, 3.44, 1.216], [11.028, 8.501, 2.153], [2.712, 11.322, 11.623], [7.557, 4.183, 3.222], [7.393, 7.572, 3.982], [3.699, 1.221, 11.151], [6.828, 13.505, 4.435], [7.462, 12.681, 0.717], [9.157, 5.834, 4.185], [10.8, 2.75, 2.5], [11.547, 5.012, 6.12], [10.354, 12.886, 4.848], [12.96, 3.618, 7.643], [7.764, 6.965, 0.472], [13.353, 7.737, 5.553], [2.168, 13.373, 10.292], [12.635, 4.97, 9.765], [6.291, 6.039, 2.264], [12.312, 11.499, 4.07], [10.882, 6.068, 2.419], [7.623, 0.642, 2.326], [8.275, 11.534, 4.636], [9.76, 5.527, 0.298], [5.797, 13.423, 10.705]], "Ge": [[4.603, 12.58, 3.521], [6.02, 6.803, 12.355], [8.599, 12.582, 7.834], [7.579, 10.88, 2.361], [8.256, 12.767, 10.368], [13.603, 2.009, 2.715], [3.755, 8.789, 6.636], [3.721, 3.712, 12.824], [13.591, 10.297, 10.6], [10.012, 0.418, 2.829], [0.067, 0.584, 11.426], [10.947, 2.992, 4.956], [2.028, 13.808, 0.773], [11.215, 12.171, 7.959], [0.756, 9.726, 6.277], [9.661, 4.641, 7.808], [9.111, 1.199, 7.978], [11.56, 9.139, 4.501], [5.91, 2.365, 7.807], [1.259, 11.699, 13.559], [1.555, 7.452, 4.127], [2.94, 2.383, 3.985], [3.079, 4.896, 9.319], [11.36, 2.024, 8.695], [3.906, 5.028, 1.125], [0.816, 8.084, 13.277], [4.177, 1.137, 5.942], [8.191, 10.553, 11.464], [1.792, 5.804, 2.247], [9.693, 12.556, 13.648], [2.934, 6.527, 6.0], [5.983, 4.807, 7.31], [2.829, 7.779, 11.791], [5.882, 11.969, 7.123], [8.583, 8.686, 2.112], [11.822, 8.319, 7.97], [3.762, 2.515, 9.038], [4.773, 12.176, 12.589], [5.631, 8.783, 10.544]], "Se": [[7.65, 2.398, 9.485], [10.685, 6.448, 9.316], [2.131, 9.677, 8.21], [6.063, 4.391, 12.318], [5.069, 11.536, 9.418], [1.007, 1.755, 13.564], [4.176, 7.495, 0.007], [12.753, 8.398, 11.924], [4.44, 13.77, 0.49], [13.351, 11.792, 6.275], [3.7, 12.475, 6.008], [12.688, 13.857, 8.899], [12.756, 1.403, 5.039], [1.01, 4.13, 3.813], [9.708, 0.192, 11.782], [13.091, 12.221, 12.362], [2.532, 9.734, 4.544], [2.265, 1.719, 7.388], [11.468, 3.15, 10.838], [5.331, 10.293, 2.787], [10.031, 8.953, 6.353], [8.813, 2.182, 5.766], [11.435, 13.165, 1.246], [8.065, 8.761, 9.97], [4.958, 6.296, 8.928], [9.973, 10.285, 13.009], [6.143, 10.137, 12.793], [7.867, 6.193, 7.092], [11.282, 10.321, 9.563], [4.487, 2.839, 2.206], [5.959, 9.501, 6.763], [1.48, 5.729, 7.712], [1.633, 0.235, 3.138], [0.093, 6.089, 0.595], [4.6, 5.023, 5.269], [2.151, 5.298, 11.494], [0.94, 9.831, 1.133]]}}, "run_times": ["melt and quench on a learned NEP in LAMMPS, and an anneal on PET-MAD-S 1.6, 6 runs (100 atoms): 1,616 to 1,730 s each on 4 vCPUs (AMD EPYC).", "r²SCAN+rVV10 relaxation in VASP, 6 runs (100 atoms): 776 to 1,259 s each on 16 vCPUs (AMD EPYC, Intel Xeon).", "r²SCAN response to a field in VASP, 4 runs (100 atoms): 1,705 to 5,195 s each on 16 vCPUs (AMD EPYC, Intel Xeon).", "r²SCAN+rVV10 force constants in VASP, 4 runs (100 atoms): 353 to 937 s each on 16 vCPUs (AMD EPYC, Intel Xeon).", "r²SCAN+rVV10 elastic constants in VASP, 5 runs (100 atoms): 860 to 1,208 s each on 16 vCPUs (AMD EPYC, Intel Xeon).", "HSE06 levels in VASP, 4 runs (100 atoms): 171 to 210 s each on 16 vCPUs (AMD EPYC).", "r²SCAN optical spectrum in VASP, 4 runs (100 atoms): 552 to 599 s each on 16 vCPUs (AMD EPYC).", "r²SCAN+rVV10 elastic constants in VASP, with no result: 1,540 s on 16 vCPUs (AMD EPYC)."]}